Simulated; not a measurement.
{"material": "CaZrO₃/SrTiO₃ on SrTiO₃(001)", "family": "junctions of perovskite oxides", "design": {"substrate": "SrTiO3", "face": "001", "first": "CaZrO3", "second": "SrTiO3"}, "junction": "CaZrO₃/SrTiO₃ on SrTiO₃(001)", "structure": "perovskite", "substrate": "SrTiO₃", "face": "(001)", "method": {"program": "dft", "version": "0.2.0 for most permittivities and relaxations of superlattices", "settings": "PAW at 520 eV. Each layer is relaxed in r²SCAN as a strained bulk crystal. Its band edges are those of a dielectric-dependent hybrid, which is PBE0 with its share of exact exchange set once to the inverse of the layer's electronic permittivity in r²SCAN. r²SCAN adds the shifts from a finer k-mesh and from spin–orbit coupling. The potentials at the atoms of an r²SCAN superlattice line up the two layers, whose middles are held while the interfaces relax, and the barriers are the mean of its two interfaces'."}, "check_against_measurements": {"summary": "The barrier for holes was compared with five measured junctions (Schafranek et al., 2011; Treske et al., 2015; Baniecki et al., 2017; Kim et al., 2019; Hoffmann et al., 2026), which are too few for a verdict. Two of the five are photoemission values that their authors think 0.3 and 0.4 eV too small, and two more junctions were left out since laboratories disagree. Its mean error was 0.58 eV in a value, more than the measured values' mean size of 0.34 eV, and 0.43 eV in a change between two junctions, which beats predicting no change (0.73 eV) only through one of the five. Two barriers calculated as 1.1 eV were measured as 0.16 and 0.30 eV, and one calculated as −0.54 eV as 0.15 eV. HSE06, which hadn't been chosen beforehand, did better on the same five, with 0.37 eV in a value and 0.16 eV in a change. The barrier for electrons did worse than predicting no change, with a mean error of 1.2 eV on six junctions, whose values were derived from valence offsets and gaps, or from tunnelling fits that their authors call underestimates (Kim et al., 2017 and 2019; Cho et al., 2021). Alloys and the gaps are unchecked.", "properties": {"barrier for holes": {"bar": "missed, with too few cases, an error in a change of 0.43 eV, against a bar of 0.35 and 0.73 for predicting no change, and an error in a value of 0.58 eV, against a bar of 0.17", "least_change_taken_as_resolved": "0.75 eV"}}, "failed": {"barrier for electrons": "an error in a change of 0.83 eV, against a bar of 0.13 and 0.27 for predicting no change"}}, "warnings": "An alloy is one small ordered cell, the interfaces are undoped, and the atoms don't vibrate. Whether a layer could be grown, or would relax its strain, separate or take another structure, is untested. Each bulk layer keeps a centre of inversion, so a ferroelectric is calculated unpolarised. The superlattice's free planes can polarise. In five junctions with a titanate, barring their moves in the plane changed the r²SCAN line-up by up to 0.05 eV. Relaxed in the DFT code's r²SCAN, eleven alloys' lattice constants lay from 0.1% below to 0.8% above the interpolated ones, so an alloy's strains can be out by that much. Two B cations in equal amounts are in rock-salt order, whose gap may be far from a random alloy's. The layers share an AO plane at one interface and a BO₂ plane at the other, and the barriers are the mean of the two. Those planes leave no charge even where the cations' valences differ, so any electron gas is left out.", "definitions": "The barrier for electrons is the second layer's conduction edge less the first's, and that for holes is the first's valence edge less the second's. Of the four methods, the last is the result, and the only one that the check against measurements speaks of. The substrate only sets the lattice in the plane. Strain is positive under tension, against a lattice that in an alloy is interpolated linearly between calculated ones.", "barriers_from_the_first_layer_into_the_second_eV": {"r²SCAN": {"electrons": -1.897, "holes": -0.343}, "HSE06": {"electrons": -1.849, "holes": -0.408}, "dielectric-dependent hybrid": {"electrons": -2.055, "holes": -0.726}, "that hybrid with spin–orbit coupling": {"electrons": -2.063, "holes": -0.719}}, "calculated_alignment": "straddling (type I)", "layers": [{"material": "CaZrO₃", "is_an_ordered_model_of_an_alloy": false, "strains_along_the_cell_vectors_in_the_plane_percent": [-2.59, -2.59], "principal_strains_in_the_plane_percent": [-2.59, -2.59], "strain_along_the_growth_percent": 1.8, "mean_bonds_A": {"Zr–O": 2.082}, "mean_B_O_B_angles_degrees": {"in the plane": 143.2, "across the plane": 146.9}, "electronic_permittivity_r2scan": 4.27, "share_of_exact_exchange": 0.234, "orbitals_of_the_edges_r2scan": {"valence": {"O 2p": 0.987, "Zr 4p": 0.01}, "conduction": {"O 2p": 0.037, "Zr 4d": 0.962}}, "gap_eV": {"r²SCAN": 4.546, "HSE06": 5.642, "dielectric-dependent hybrid": 6.239, "that hybrid with spin–orbit coupling": 6.229}, "structure_before_relaxing_A": {"symbols": ["O", "O", "O", "O", "O", "O", "O", "O", "O", "O", "O", "O", "Zr", "Zr", "Zr", "Zr", "Ca", "Ca", "Ca", "Ca"], "cell": [[5.524, 0.0, 0.0], [0.0, 5.524, 0.0], [0.0, 0.0, 8.14738]], "positions": [[1.2429, 1.5191, -0.203685], [4.0049, 1.2429, 0.203685], [1.5191, 4.2811, -0.203685], [4.2811, 4.0049, 0.203685], [0.2762, 0.0, 2.036845], [2.4858, 2.762, 2.036845], [1.2429, 1.5191, 4.277374], [4.0049, 1.2429, 3.870005], [1.5191, 4.2811, 4.277374], [4.2811, 4.0049, 3.870005], [-0.2762, 0.0, 6.110535], [3.0382, 2.762, 6.110535], [0.0, 0.0, 0.0], [2.762, 2.762, 0.0], [0.0, 0.0, 4.07369], [2.762, 2.762, 4.07369], [2.762, 0.0, 2.036845], [0.0, 2.762, 2.036845], [2.762, 0.0, 6.110535], [0.0, 2.762, 6.110535]]}, "structure_after_relaxing_A": {"symbols": ["O", "O", "O", "O", "O", "O", "O", "O", "O", "O", "O", "O", "Zr", "Zr", "Zr", "Zr", "Ca", "Ca", "Ca", "Ca"], "cell": [[5.524, 0.0, 0.0], [0.0, 5.524, 0.0], [0.0, 0.0, 8.164009]], "positions": [[1.05822, 1.699991, 7.699734], [3.82022, 1.062009, 0.464274], [1.70378, 4.461991, 7.699734], [4.46578, 3.824009, 0.464274], [0.56813, 0.210484, 2.041002], [2.19387, 2.972484, 2.041002], [1.05822, 1.699991, 4.546279], [3.82022, 1.062009, 3.61773], [1.70378, 4.461991, 4.546279], [4.46578, 3.824009, 3.61773], [4.95587, -0.210484, 6.123006], [3.33013, 2.551516, 6.123006], [0.0, 0.0, -0.0], [2.762, 2.762, -0.0], [0.0, 0.0, 4.082004], [2.762, 2.762, 4.082004], [2.823277, -0.2643, 2.041002], [-0.061277, 2.4977, 2.041002], [2.700723, 0.2643, 6.123006], [0.061277, 3.0263, 6.123006]]}}, {"material": "SrTiO₃", "is_an_ordered_model_of_an_alloy": false, "strains_along_the_cell_vectors_in_the_plane_percent": [0.0, 0.0], "principal_strains_in_the_plane_percent": [0.0, 0.0], "strain_along_the_growth_percent": -0.07, "mean_bonds_A": {"Ti–O": 1.955}, "mean_B_O_B_angles_degrees": {"in the plane": 174.8, "across the plane": 172.7}, "electronic_permittivity_r2scan": 5.65, "share_of_exact_exchange": 0.177, "orbitals_of_the_edges_r2scan": {"valence": {"O 2p": 0.995, "Ti 3d": 0.005}, "conduction": {"Ti 3d": 1.0}}, "gap_eV": {"r²SCAN": 2.306, "HSE06": 3.384, "dielectric-dependent hybrid": 3.457, "that hybrid with spin–orbit coupling": 3.447}, "structure_before_relaxing_A": {"symbols": ["O", "O", "O", "O", "O", "O", "O", "O", "O", "O", "O", "O", "Ti", "Ti", "Ti", "Ti", "Sr", "Sr", "Sr", "Sr"], "cell": [[5.524, 0.0, 0.0], [0.0, 5.524, 0.0], [0.0, 0.0, 7.812]], "positions": [[1.2429, 1.5191, -0.195303], [4.0049, 1.2429, 0.195303], [1.5191, 4.2811, -0.195303], [4.2811, 4.0049, 0.195303], [0.276196, 0.0, 1.953], [2.485804, 2.762, 1.953], [1.2429, 1.5191, 4.101303], [4.0049, 1.2429, 3.710697], [1.5191, 4.2811, 4.101303], [4.2811, 4.0049, 3.710697], [-0.276196, 0.0, 5.859], [3.038196, 2.762, 5.859], [0.0, 0.0, 0.0], [2.762, 2.762, 0.0], [0.0, 0.0, 3.906], [2.762, 2.762, 3.906], [2.762, 0.0, 1.953], [0.0, 2.762, 1.953], [2.762, 0.0, 5.859], [0.0, 2.762, 5.859]]}, "structure_after_relaxing_A": {"symbols": ["O", "O", "O", "O", "O", "O", "O", "O", "O", "O", "O", "O", "Ti", "Ti", "Ti", "Ti", "Sr", "Sr", "Sr", "Sr"], "cell": [[5.524, 0.0, 0.0], [0.0, 5.524, 0.0], [0.0, 0.0, 7.806598]], "positions": [[1.380011, 1.382032, 7.718395], [4.142011, 1.379968, 0.088204], [1.381989, 4.144032, 7.718395], [4.143989, 4.141968, 0.088204], [0.123908, 0.000296, 1.95165], [2.638092, 2.762296, 1.95165], [1.380011, 1.382032, 3.991503], [4.142011, 1.379968, 3.815095], [1.381989, 4.144032, 3.991503], [4.143989, 4.141968, 3.815095], [5.400092, -0.000296, 5.854949], [2.885908, 2.761704, 5.854949], [0.0, -0.0, -0.0], [2.762, 2.762, -0.0], [0.0, -0.0, 3.903299], [2.762, 2.762, 3.903299], [2.764419, -0.000317, 1.95165], [-0.002419, 2.761683, 1.95165], [2.759581, 0.000317, 5.854949], [0.002419, 2.762317, 5.854949]]}}], "superlattice": {"thicknesses_A": {"CaZrO₃": 22.5, "SrTiO₃": 25.4}, "atoms_held": [1, 3, 6, 8, 11, 14, 17, 20, 23, 26, 29, 31, 34, 36, 39, 42, 45, 48, 51, 53, 56, 59, 63, 66, 70, 73, 76, 79, 82, 85, 89, 92, 95, 98, 102, 105, 108, 111, 115, 118], "structure_before_relaxing_A": {"symbols": ["O", "O", "O", "O", "O", "O", "O", "O", "O", "O", "O", "O", "O", "O", "O", "O", "O", "O", "O", "O", "O", "O", "O", "O", "O", "O", "O", "O", "O", "O", "O", "O", "O", "Zr", "Zr", "Zr", "Zr", "Zr", "Zr", "Zr", "Zr", "Zr", "Zr", "Zr", "Ca", "Ca", "Ca", "Ca", "Ca", "Ca", "Ca", "Ca", "Ca", "Ca", "Ca", "O", "O", "O", "O", "O", "O", "O", "O", "O", "O", "O", "O", "O", "O", "O", "O", "O", "O", "O", "O", "O", "O", "O", "O", "O", "O", "O", "O", "O", "O", "O", "O", "O", "O", "O", "O", "O", "O", "O", "Ti", "Ti", "Ti", "Ti", "Ti", "Ti", "Ti", "Ti", "Ti", "Ti", "Ti", "Ti", "Ti", "Sr", "Sr", "Sr", "Sr", "Sr", "Sr", "Sr", "Sr", "Sr", "Sr", "Sr", "Sr", "Sr"], "cell": [[5.524, 0.0, 0.0], [0.0, 5.524, 0.0], [0.0, 0.0, 47.822468]], "positions": [[1.05822, 1.699991, 47.358194], [1.05822, 1.699991, 7.699734], [1.05822, 1.699991, 15.863743], [3.82022, 1.062009, 8.628283], [3.82022, 1.062009, 16.792292], [1.70378, 4.461991, 47.358194], [1.70378, 4.461991, 7.699734], [1.70378, 4.461991, 15.863743], [4.46578, 3.824009, 8.628283], [4.46578, 3.824009, 16.792292], [0.56813, 0.210484, 2.041002], [0.56813, 0.210484, 10.205011], [0.56813, 0.210484, 18.36902], [2.19387, 2.972484, 2.041002], [2.19387, 2.972484, 10.205011], [2.19387, 2.972484, 18.36902], [1.05822, 1.699991, 4.546279], [1.05822, 1.699991, 12.710288], [1.05822, 1.699991, 20.874297], [3.82022, 1.062009, 3.61773], [3.82022, 1.062009, 11.781739], [3.82022, 1.062009, 19.945748], [1.70378, 4.461991, 4.546279], [1.70378, 4.461991, 12.710288], [1.70378, 4.461991, 20.874297], [4.46578, 3.824009, 3.61773], [4.46578, 3.824009, 11.781739], [4.46578, 3.824009, 19.945748], [4.95587, 5.313516, 6.123006], [4.95587, 5.313516, 14.287015], [3.33013, 2.551516, 6.123006], [3.33013, 2.551516, 14.287015], [3.33013, 2.551516, 22.451024], [0.0, 0.0, 0.0], [0.0, 0.0, 8.164009], [0.0, 0.0, 16.328018], [2.762, 2.762, 8.164009], [2.762, 2.762, 16.328018], [0.0, 0.0, 4.082004], [0.0, 0.0, 12.246013], [0.0, 0.0, 20.410022], [2.762, 2.762, 4.082004], [2.762, 2.762, 12.246013], [2.762, 2.762, 20.410022], [2.823277, 5.2597, 2.041002], [2.823277, 5.2597, 10.205011], [2.823277, 5.2597, 18.36902], [5.462723, 2.4977, 2.041002], [5.462723, 2.4977, 10.205011], [5.462723, 2.4977, 18.36902], [2.700723, 0.2643, 6.123006], [2.700723, 0.2643, 14.287015], [0.061277, 3.0263, 6.123006], [0.061277, 3.0263, 14.287015], [0.061277, 3.0263, 22.451024], [1.380011, 1.382032, 24.314471], [1.380011, 1.382032, 32.121069], [1.380011, 1.382032, 39.927667], [4.142011, 1.379968, 24.490878], [4.142011, 1.379968, 32.297476], [4.142011, 1.379968, 40.104074], [4.142011, 1.379968, 0.088204], [1.381989, 4.144032, 24.314471], [1.381989, 4.144032, 32.121069], [1.381989, 4.144032, 39.927667], [4.143989, 4.141968, 24.490878], [4.143989, 4.141968, 32.297476], [4.143989, 4.141968, 40.104074], [4.143989, 4.141968, 0.088204], [0.123908, 0.000296, 26.354324], [0.123908, 0.000296, 34.160922], [0.123908, 0.000296, 41.96752], [2.638092, 2.762296, 26.354324], [2.638092, 2.762296, 34.160922], [2.638092, 2.762296, 41.96752], [1.380011, 1.382032, 28.394177], [1.380011, 1.382032, 36.200775], [1.380011, 1.382032, 44.007373], [4.142011, 1.379968, 28.217769], [4.142011, 1.379968, 36.024367], [4.142011, 1.379968, 43.830965], [1.381989, 4.144032, 28.394177], [1.381989, 4.144032, 36.200775], [1.381989, 4.144032, 44.007373], [4.143989, 4.141968, 28.217769], [4.143989, 4.141968, 36.024367], [4.143989, 4.141968, 43.830965], [5.400092, 5.523704, 22.451025], [5.400092, 5.523704, 30.257623], [5.400092, 5.523704, 38.064221], [5.400092, 5.523704, 45.870819], [2.885908, 2.761704, 30.257623], [2.885908, 2.761704, 38.064221], [2.885908, 2.761704, 45.870819], [0.0, 0.0, 24.402674], [0.0, 0.0, 32.209272], [0.0, 0.0, 40.01587], [2.762, 2.762, 24.402674], [2.762, 2.762, 32.209272], [2.762, 2.762, 40.01587], [2.762, 2.762, -0.0], [0.0, 0.0, 28.305973], [0.0, 0.0, 36.112571], [0.0, 0.0, 43.919169], [2.762, 2.762, 28.305973], [2.762, 2.762, 36.112571], [2.762, 2.762, 43.919169], [2.764419, 5.523683, 26.354324], [2.764419, 5.523683, 34.160922], [2.764419, 5.523683, 41.96752], [5.521581, 2.761683, 26.354324], [5.521581, 2.761683, 34.160922], [5.521581, 2.761683, 41.96752], [2.759581, 0.000317, 22.451025], [2.759581, 0.000317, 30.257623], [2.759581, 0.000317, 38.064221], [2.759581, 0.000317, 45.870819], [0.002419, 2.762317, 30.257623], [0.002419, 2.762317, 38.064221], [0.002419, 2.762317, 45.870819]]}, "structure_after_relaxing_A": {"symbols": ["O", "O", "O", "O", "O", "O", "O", "O", "O", "O", "O", "O", "O", "O", "O", "O", "O", "O", "O", "O", "O", "O", "O", "O", "O", "O", "O", "O", "O", "O", "O", "O", "O", "Zr", "Zr", "Zr", "Zr", "Zr", "Zr", "Zr", "Zr", "Zr", "Zr", "Zr", "Ca", "Ca", "Ca", "Ca", "Ca", "Ca", "Ca", "Ca", "Ca", "Ca", "Ca", "O", "O", "O", "O", "O", "O", "O", "O", "O", "O", "O", "O", "O", "O", "O", "O", "O", "O", "O", "O", "O", "O", "O", "O", "O", "O", "O", "O", "O", "O", "O", "O", "O", "O", "O", "O", "O", "O", "O", "Ti", "Ti", "Ti", "Ti", "Ti", "Ti", "Ti", "Ti", "Ti", "Ti", "Ti", "Ti", "Ti", "Sr", "Sr", "Sr", "Sr", "Sr", "Sr", "Sr", "Sr", "Sr", "Sr", "Sr", "Sr", "Sr"], "cell": [[5.524, 0.0, 0.0], [0.0, 5.524, 0.0], [0.0, 0.0, 47.822468]], "positions": [[1.152811, 1.718519, 47.652568], [1.05822, 1.699991, 7.699734], [1.065928, 1.691922, 15.835895], [3.82022, 1.062009, 8.628283], [3.815458, 1.068155, 16.798624], [1.718547, 4.397303, 47.663454], [1.70378, 4.461991, 7.699734], [1.688929, 4.456265, 15.858051], [4.46578, 3.824009, 8.628283], [4.455585, 3.83605, 16.80561], [0.519114, 0.197981, 2.092548], [0.56813, 0.210484, 10.205011], [0.56107, 0.253808, 18.357215], [2.275683, 2.921016, 2.019051], [2.19387, 2.972484, 10.205011], [2.182257, 2.947739, 18.356301], [1.078387, 1.662219, 4.56814], [1.05822, 1.699991, 12.710288], [0.970458, 1.811558, 20.889096], [3.770764, 1.002541, 3.63344], [3.82022, 1.062009, 11.781739], [3.844356, 1.117643, 19.991955], [1.675051, 4.415882, 4.549047], [1.70378, 4.461991, 12.710288], [1.809085, 4.588504, 20.620834], [4.499107, 3.772337, 3.628944], [4.46578, 3.824009, 11.781739], [4.436852, 3.882616, 19.979814], [4.935943, 5.302359, 6.134558], [4.95587, 5.313516, 14.287015], [3.342417, 2.542623, 6.121497], [3.33013, 2.551516, 14.287015], [3.150817, 2.761386, 22.488469], [0.019214, -0.02716, 0.094547], [0.0, 0.0, 8.164009], [-0.006729, 0.012559, 16.322183], [2.762, 2.762, 8.164009], [2.756827, 2.76548, 16.321845], [-0.030078, -0.002006, 4.116517], [0.0, 0.0, 12.246013], [0.04121, 0.008646, 20.373925], [2.783611, 2.751361, 4.099489], [2.762, 2.762, 12.246013], [2.703718, 2.766779, 20.381359], [2.791542, 5.275052, 1.961167], [2.823277, 5.2597, 10.205011], [2.824509, 5.265879, 18.409506], [5.475827, 2.530602, 1.967922], [5.462723, 2.4977, 10.205011], [5.427319, 2.524728, 18.401497], [2.679858, 0.259447, 6.108329], [2.700723, 0.2643, 14.287015], [0.075823, 3.022923, 6.116275], [0.061277, 3.0263, 14.287015], [-0.022308, 2.914166, 22.667323], [1.287383, 1.455082, 24.199806], [1.380011, 1.382032, 32.121069], [1.416982, 1.333846, 39.914928], [4.091205, 1.299064, 24.55377], [4.142011, 1.379968, 32.297476], [4.182109, 1.405863, 40.112946], [3.851409, 1.199112, 0.373877], [1.448232, 4.175378, 24.273281], [1.381989, 4.144032, 32.121069], [1.344137, 4.098363, 39.912599], [4.201524, 4.066605, 24.631442], [4.143989, 4.141968, 32.297476], [4.109464, 4.171395, 40.111262], [4.34412, 3.8683, 0.385705], [0.201096, 0.013286, 26.360387], [0.123908, 0.000296, 34.160922], [0.158635, -0.009279, 41.961634], [2.587411, 2.705007, 26.363623], [2.638092, 2.762296, 34.160922], [2.609983, 2.759162, 41.961707], [1.415556, 1.333823, 28.44261], [1.380011, 1.382032, 36.200775], [1.373865, 1.39371, 44.03112], [4.178184, 1.384972, 28.213776], [4.142011, 1.379968, 36.024367], [4.151215, 1.388884, 43.774317], [1.362838, 4.096035, 28.410084], [1.381989, 4.144032, 36.200775], [1.395508, 4.15698, 44.038607], [4.125129, 4.146924, 28.187628], [4.143989, 4.141968, 36.024367], [4.144918, 4.148459, 43.7783], [5.256408, 5.329761, 22.493151], [5.390733, 5.505396, 30.259889], [5.400092, 5.523704, 38.064221], [5.300645, 5.511218, 45.843961], [2.904372, 2.762352, 30.259765], [2.885908, 2.761704, 38.064221], [2.989764, 2.741781, 45.880574], [-0.011538, 0.082174, 24.398705], [0.0, 0.0, 32.209272], [0.004387, 0.049545, 40.003829], [2.791866, 2.849716, 24.402319], [2.762, 2.762, 32.209272], [2.757178, 2.812836, 40.031578], [2.694326, 2.744272, 0.132678], [0.019066, 0.037707, 28.309109], [0.0, 0.0, 36.112571], [-0.006401, 0.084474, 43.88802], [2.767363, 2.79434, 28.307391], [2.762, 2.762, 36.112571], [2.774126, 2.848465, 43.956299], [2.77844, 5.548769, 26.397736], [2.764419, 5.523683, 34.160922], [2.765761, 5.579872, 41.949951], [5.538595, 2.785876, 26.395316], [5.521581, 2.761683, 34.160922], [5.52464, 2.818214, 41.948082], [2.753666, 0.123027, 22.558577], [2.768812, 0.004753, 30.272683], [2.759581, 0.000317, 38.064221], [2.759691, 0.099609, 45.798164], [0.005054, 2.769781, 30.269901], [0.002419, 2.762317, 38.064221], [-0.003221, 2.841136, 45.788773]]}}, "run_times": ["r²SCAN relaxation of a strained layer in the DFT code, 2 runs (20 atoms): 92 to 101 s each on 16 vCPUs (AMD EPYC).", "r²SCAN bands and permittivity of a strained layer in the DFT code (20 atoms): 83 s on 16 vCPUs (Intel Xeon).", "r²SCAN, HSE06, dielectric-dependent hybrid and spin–orbit levels of a strained layer in the DFT code, 2 runs (20 atoms): 81 to 105 s each on 16 vCPUs (AMD EPYC).", "r²SCAN relaxation of a strained layer in the DFT code, 2 runs (20 atoms): 23 to 38 s each on 16 vCPUs (AMD EPYC).", "r²SCAN bands and permittivity of a strained layer in the DFT code (20 atoms): 263 s on 16 vCPUs (AMD EPYC).", "r²SCAN relaxation of the superlattice (120 atoms): 441 s on 16 vCPUs (AMD EPYC)."]}